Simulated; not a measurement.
{"series": "A molecule parts over two of the surface's atoms (the etchant: HF; the proton's relay: none; the earlier steps: 1 × HF on one anion; the atoms to which its halves are drawn: a cation and AsH)", "what_changes": "the surface and its site", "about": "These values are gathered from the members' own records, and the series may have further members that aren't given here. A pair of members is compared in the methods that have both. The methods disagree on it if two put it in opposite orders, each by more than any stated margin, and it's otherwise too close to tell if one is within that margin. Signs are counted likewise. A percentage is null where the mean size is within the margin. Agreement between methods doesn't show that they're right.", "quantities": [{"quantity": "the barrier from the lowest earlier minimum on the surface to the saddle, in eV", "methods_and_checks": ["Plane-wave PAW DFT on slabs in VASP 6.6.1, with no zero-point terms. A learned potential proposed the structures, r²SCAN+rVV10 converged them, and any other method is a single point on those. This sort of step hasn't been checked against measurements. Where 17 saddles from the same search were set against experiments, mostly for small molecules on silicon and metals, r²SCAN+rVV10's energy from the gas was off by 0.38 eV on average (70% of their mean size), and too low in 16. These checks, and any counts of repeated searches, are from calculations in our DFT code, another code. The quickest 26 of 28 steps that were searched afresh in both codes had the same sort of outcome, though in one a search found only a part of the path. Their r²SCAN+rVV10 barriers and other energies differed by a mean 0.018 eV (under 2%), and by at most 0.05 eV but for two reaction energies (0.13 and 0.28 eV), whose searches probably found different products. The other 2 weren't compared. RPBE has no dispersion term, so can put a state that dispersion binds, as it does a large adsorbed molecule, far too high. The methods' agreement is therefore also counted without it."], "members": [{"member": "bare GaAs(110); Ga and AsH", "note": "Its path leads to F (on 1 Ga) + *AsH–H, in a form 0.53 eV above the lowest product found in r²SCAN+rVV10. The barrier to that one wasn't calculated.", "r²SCAN+rVV10": 1.31, "HSE06-D3(BJ)": 1.38, "rev-vdW-DF2": 1.23, "RPBE": 1.14}, {"member": "bare InAs(110); In and AsH", "note": "Its own record lists a doubt. Its path starts after some of the surface's atoms have changed their bonds, whose barrier wasn't calculated. Its path leads to F (on 1 In) + *AsH–H, in a form 1.13 eV above the lowest product found in r²SCAN+rVV10. The barrier to that one wasn't calculated. ", "r²SCAN+rVV10": 1.17, "HSE06-D3(BJ)": 1.32, "rev-vdW-DF2": 1.14, "RPBE": 1.15}, {"member": "bare In₀.₅Ga₀.₅As(110); Ga and AsH", "note": "Its own record lists a doubt. DFT also followed a path whose top lies 0.24 eV lower. It was passed over for a side reaction or for its product, so there may be an easier way. Its path leads to F (on 1 Ga) + *AsH–H, in a form 0.84 eV above the lowest product found in r²SCAN+rVV10. The barrier to that one wasn't calculated.", "r²SCAN+rVV10": 1.46, "HSE06-D3(BJ)": 1.45, "rev-vdW-DF2": 1.33, "RPBE": 1.26}, {"member": "bare In₀.₅Ga₀.₅As(110); In and AsH", "note": "Its own record lists a doubt. It counts from an adsorbed form off the path, and 0.98 eV of it in r²SCAN+rVV10 is only the rise from there to the path's start. Its path starts after some of the surface's atoms have changed their bonds, whose barrier wasn't calculated. Its path leads to F (on 1 In) + *AsH–H, in a form 0.92 eV above the lowest product found in r²SCAN+rVV10. The barrier to that one wasn't calculated.", "r²SCAN+rVV10": 1.14, "HSE06-D3(BJ)": 1.25, "rev-vdW-DF2": 1.12, "RPBE": 1.13}], "agreement": {"margin": 0.03, "all methods but RPBE": {"on_each_member's_sign": {"agree": 4, "disagree": 0}, "on_each_pair's_order": {"agree": 5, "disagree": 0, "too_close_to_tell": 1}}, "all methods": {"on_each_member's_sign": {"agree": 4, "disagree": 0}, "on_each_pair's_order": {"agree": 3, "disagree": 0, "too_close_to_tell": 3}}, "HSE06-D3(BJ) against r²SCAN+rVV10": {"on_each_member's_sign": {"agree": 4, "disagree": 0}, "on_each_pair's_order": {"agree": 5, "disagree": 0, "too_close_to_tell": 1}, "mean_difference": 0.08, "mean_absolute_difference_as_percent_of_the_mean_size": 6.7, "mean_absolute_difference_in_changes_between_members_as_percent_of_their_mean_size": 47.3}, "rev-vdW-DF2 against r²SCAN+rVV10": {"on_each_member's_sign": {"agree": 4, "disagree": 0}, "on_each_pair's_order": {"agree": 5, "disagree": 0, "too_close_to_tell": 1}, "mean_difference": -0.065, "mean_absolute_difference_as_percent_of_the_mean_size": 5.1, "mean_absolute_difference_in_changes_between_members_as_percent_of_their_mean_size": 34.5}, "RPBE against r²SCAN+rVV10": {"on_each_member's_sign": {"agree": 4, "disagree": 0}, "on_each_pair's_order": {"agree": 3, "disagree": 0, "too_close_to_tell": 3}, "mean_difference": -0.1, "mean_absolute_difference_as_percent_of_the_mean_size": 7.9, "mean_absolute_difference_in_changes_between_members_as_percent_of_their_mean_size": 65.5}}}, {"quantity": "the largest rise on the whole way from the reactants to the products, any desorption included, in eV", "methods_and_checks": ["Plane-wave PAW DFT on slabs in VASP 6.6.1, with no zero-point terms. A learned potential proposed the structures, r²SCAN+rVV10 converged them, and any other method is a single point on those. This sort of step hasn't been checked against measurements. Where 17 saddles from the same search were set against experiments, mostly for small molecules on silicon and metals, r²SCAN+rVV10's energy from the gas was off by 0.38 eV on average (70% of their mean size), and too low in 16. These checks, and any counts of repeated searches, are from calculations in our DFT code, another code. The quickest 26 of 28 steps that were searched afresh in both codes had the same sort of outcome, though in one a search found only a part of the path. Their r²SCAN+rVV10 barriers and other energies differed by a mean 0.018 eV (under 2%), and by at most 0.05 eV but for two reaction energies (0.13 and 0.28 eV), whose searches probably found different products. The other 2 weren't compared. RPBE has no dispersion term, so can put a state that dispersion binds, as it does a large adsorbed molecule, far too high. The methods' agreement is therefore also counted without it."], "members": [{"member": "bare GaAs(110); Ga and AsH", "note": "Its path leads to F (on 1 Ga) + *AsH–H, in a form 0.53 eV above the lowest product found in r²SCAN+rVV10. The barrier to that one wasn't calculated.", "r²SCAN+rVV10": 1.31, "HSE06-D3(BJ)": 1.38, "rev-vdW-DF2": 1.23, "RPBE": 1.14}, {"member": "bare InAs(110); In and AsH", "note": "Its own record lists a doubt. Its path starts after some of the surface's atoms have changed their bonds, whose barrier wasn't calculated. Its path leads to F (on 1 In) + *AsH–H, in a form 1.13 eV above the lowest product found in r²SCAN+rVV10. The barrier to that one wasn't calculated. ", "r²SCAN+rVV10": 1.17, "HSE06-D3(BJ)": 1.32, "rev-vdW-DF2": 1.14, "RPBE": 1.15}, {"member": "bare In₀.₅Ga₀.₅As(110); Ga and AsH", "note": "Its own record lists a doubt. Its path leads to F (on 1 Ga) + *AsH–H, in a form 0.84 eV above the lowest product found in r²SCAN+rVV10. The barrier to that one wasn't calculated.", "r²SCAN+rVV10": 1.46, "HSE06-D3(BJ)": 1.45, "rev-vdW-DF2": 1.33, "RPBE": 1.26}, {"member": "bare In₀.₅Ga₀.₅As(110); In and AsH", "note": "Its own record lists a doubt. It counts from an adsorbed form off the path, and 0.98 eV of it in r²SCAN+rVV10 is only the rise from there to the path's start. Its path starts after some of the surface's atoms have changed their bonds, whose barrier wasn't calculated. Its path leads to F (on 1 In) + *AsH–H, in a form 0.92 eV above the lowest product found in r²SCAN+rVV10. The barrier to that one wasn't calculated.", "r²SCAN+rVV10": 1.14, "HSE06-D3(BJ)": 1.25, "rev-vdW-DF2": 1.12, "RPBE": 1.13}], "agreement": {"margin": 0.03, "all methods but RPBE": {"on_each_member's_sign": {"agree": 4, "disagree": 0}, "on_each_pair's_order": {"agree": 5, "disagree": 0, "too_close_to_tell": 1}}, "all methods": {"on_each_member's_sign": {"agree": 4, "disagree": 0}, "on_each_pair's_order": {"agree": 3, "disagree": 0, "too_close_to_tell": 3}}, "HSE06-D3(BJ) against r²SCAN+rVV10": {"on_each_member's_sign": {"agree": 4, "disagree": 0}, "on_each_pair's_order": {"agree": 5, "disagree": 0, "too_close_to_tell": 1}, "mean_difference": 0.08, "mean_absolute_difference_as_percent_of_the_mean_size": 6.7, "mean_absolute_difference_in_changes_between_members_as_percent_of_their_mean_size": 47.3}, "rev-vdW-DF2 against r²SCAN+rVV10": {"on_each_member's_sign": {"agree": 4, "disagree": 0}, "on_each_pair's_order": {"agree": 5, "disagree": 0, "too_close_to_tell": 1}, "mean_difference": -0.065, "mean_absolute_difference_as_percent_of_the_mean_size": 5.1, "mean_absolute_difference_in_changes_between_members_as_percent_of_their_mean_size": 34.5}, "RPBE against r²SCAN+rVV10": {"on_each_member's_sign": {"agree": 4, "disagree": 0}, "on_each_pair's_order": {"agree": 3, "disagree": 0, "too_close_to_tell": 3}, "mean_difference": -0.1, "mean_absolute_difference_as_percent_of_the_mean_size": 7.9, "mean_absolute_difference_in_changes_between_members_as_percent_of_their_mean_size": 65.5}}}, {"quantity": "the saddle's energy from the gas, in eV", "methods_and_checks": ["Plane-wave PAW DFT on slabs in VASP 6.6.1, with no zero-point terms. A learned potential proposed the structures, r²SCAN+rVV10 converged them, and any other method is a single point on those. This sort of step hasn't been checked against measurements. Where 17 saddles from the same search were set against experiments, mostly for small molecules on silicon and metals, r²SCAN+rVV10's energy from the gas was off by 0.38 eV on average (70% of their mean size), and too low in 16. These checks, and any counts of repeated searches, are from calculations in our DFT code, another code. The quickest 26 of 28 steps that were searched afresh in both codes had the same sort of outcome, though in one a search found only a part of the path. Their r²SCAN+rVV10 barriers and other energies differed by a mean 0.018 eV (under 2%), and by at most 0.05 eV but for two reaction energies (0.13 and 0.28 eV), whose searches probably found different products. The other 2 weren't compared. RPBE has no dispersion term, so can put a state that dispersion binds, as it does a large adsorbed molecule, far too high. The methods' agreement is therefore also counted without it."], "members": [{"member": "bare GaAs(110); Ga and AsH", "note": "Its path leads to F (on 1 Ga) + *AsH–H, in a form 0.53 eV above the lowest product found in r²SCAN+rVV10. The barrier to that one wasn't calculated.", "r²SCAN+rVV10": 0.34, "HSE06-D3(BJ)": 0.54, "rev-vdW-DF2": 0.39, "RPBE": 0.71}, {"member": "bare InAs(110); In and AsH", "note": "Its own record lists a doubt. Its path starts after some of the surface's atoms have changed their bonds, whose barrier wasn't calculated. Its path leads to F (on 1 In) + *AsH–H, in a form 1.13 eV above the lowest product found in r²SCAN+rVV10. The barrier to that one wasn't calculated. ", "r²SCAN+rVV10": -0.03, "HSE06-D3(BJ)": 0.24, "rev-vdW-DF2": 0.09, "RPBE": 0.49}, {"member": "bare In₀.₅Ga₀.₅As(110); Ga and AsH", "note": "Its own record lists a doubt. Its path leads to F (on 1 Ga) + *AsH–H, in a form 0.84 eV above the lowest product found in r²SCAN+rVV10. The barrier to that one wasn't calculated.", "r²SCAN+rVV10": 0.35, "HSE06-D3(BJ)": 0.46, "rev-vdW-DF2": 0.37, "RPBE": 0.67}, {"member": "bare In₀.₅Ga₀.₅As(110); In and AsH", "note": "Its own record lists a doubt. Its path starts after some of the surface's atoms have changed their bonds, whose barrier wasn't calculated. Its path leads to F (on 1 In) + *AsH–H, in a form 0.92 eV above the lowest product found in r²SCAN+rVV10. The barrier to that one wasn't calculated.", "r²SCAN+rVV10": -0.12, "HSE06-D3(BJ)": 0.13, "rev-vdW-DF2": 0.01, "RPBE": 0.42}], "agreement": {"margin": 0.03, "all methods but RPBE": {"on_each_member's_sign": {"agree": 2, "disagree": 1, "too_close_to_tell": 1}, "on_each_pair's_order": {"agree": 5, "disagree": 0, "too_close_to_tell": 1}}, "all methods": {"on_each_member's_sign": {"agree": 2, "disagree": 1, "too_close_to_tell": 1}, "on_each_pair's_order": {"agree": 5, "disagree": 0, "too_close_to_tell": 1}}, "HSE06-D3(BJ) against r²SCAN+rVV10": {"on_each_member's_sign": {"agree": 2, "disagree": 1, "too_close_to_tell": 1}, "on_each_pair's_order": {"agree": 5, "disagree": 0, "too_close_to_tell": 1}, "mean_difference": 0.208, "mean_absolute_difference_as_percent_of_the_mean_size": 98.8, "mean_absolute_difference_in_changes_between_members_as_percent_of_their_mean_size": 29.8}, "rev-vdW-DF2 against r²SCAN+rVV10": {"on_each_member's_sign": {"agree": 2, "disagree": 0, "too_close_to_tell": 2}, "on_each_pair's_order": {"agree": 5, "disagree": 0, "too_close_to_tell": 1}, "mean_difference": 0.08, "mean_absolute_difference_as_percent_of_the_mean_size": 38.1, "mean_absolute_difference_in_changes_between_members_as_percent_of_their_mean_size": 22.5}, "RPBE against r²SCAN+rVV10": {"on_each_member's_sign": {"agree": 2, "disagree": 1, "too_close_to_tell": 1}, "on_each_pair's_order": {"agree": 5, "disagree": 0, "too_close_to_tell": 1}, "mean_difference": 0.438, "mean_absolute_difference_as_percent_of_the_mean_size": 208.3, "mean_absolute_difference_in_changes_between_members_as_percent_of_their_mean_size": 45.5}}}, {"quantity": "the adsorption energy, in eV", "methods_and_checks": ["Plane-wave PAW DFT on slabs in VASP 6.6.1, with no zero-point terms. A learned potential proposed the structures, r²SCAN+rVV10 converged them, and any other method is a single point on those. This sort of step hasn't been checked against measurements. Where 17 saddles from the same search were set against experiments, mostly for small molecules on silicon and metals, r²SCAN+rVV10's energy from the gas was off by 0.38 eV on average (70% of their mean size), and too low in 16. These checks, and any counts of repeated searches, are from calculations in our DFT code, another code. The quickest 26 of 28 steps that were searched afresh in both codes had the same sort of outcome, though in one a search found only a part of the path. Their r²SCAN+rVV10 barriers and other energies differed by a mean 0.018 eV (under 2%), and by at most 0.05 eV but for two reaction energies (0.13 and 0.28 eV), whose searches probably found different products. The other 2 weren't compared. RPBE has no dispersion term, so can put a state that dispersion binds, as it does a large adsorbed molecule, far too high. The methods' agreement is therefore also counted without it."], "members": [{"member": "bare GaAs(110); Ga and AsH", "r²SCAN+rVV10": -0.97, "HSE06-D3(BJ)": -0.84, "rev-vdW-DF2": -0.84, "RPBE": -0.43}, {"member": "bare InAs(110); In and AsH", "note": "Its own record lists a doubt. Its path starts after some of the surface's atoms have changed their bonds, whose barrier wasn't calculated.", "r²SCAN+rVV10": -1.2, "HSE06-D3(BJ)": -1.08, "rev-vdW-DF2": -1.05, "RPBE": -0.67}, {"member": "bare In₀.₅Ga₀.₅As(110); Ga and AsH", "note": "Its own record lists a doubt.", "r²SCAN+rVV10": -1.11, "HSE06-D3(BJ)": -0.98, "rev-vdW-DF2": -0.96, "RPBE": -0.59}, {"member": "bare In₀.₅Ga₀.₅As(110); In and AsH", "note": "Its own record lists a doubt. Its path starts after some of the surface's atoms have changed their bonds, whose barrier wasn't calculated.", "r²SCAN+rVV10": -1.26, "HSE06-D3(BJ)": -1.13, "rev-vdW-DF2": -1.11, "RPBE": -0.71}], "agreement": {"margin": 0.03, "all methods but RPBE": {"on_each_member's_sign": {"agree": 4, "disagree": 0}, "on_each_pair's_order": {"agree": 6, "disagree": 0}}, "all methods": {"on_each_member's_sign": {"agree": 4, "disagree": 0}, "on_each_pair's_order": {"agree": 6, "disagree": 0}}, "HSE06-D3(BJ) against r²SCAN+rVV10": {"on_each_member's_sign": {"agree": 4, "disagree": 0}, "on_each_pair's_order": {"agree": 6, "disagree": 0}, "mean_difference": 0.128, "mean_absolute_difference_as_percent_of_the_mean_size": 11.2, "mean_absolute_difference_in_changes_between_members_as_percent_of_their_mean_size": 3.1}, "rev-vdW-DF2 against r²SCAN+rVV10": {"on_each_member's_sign": {"agree": 4, "disagree": 0}, "on_each_pair's_order": {"agree": 6, "disagree": 0}, "mean_difference": 0.145, "mean_absolute_difference_as_percent_of_the_mean_size": 12.8, "mean_absolute_difference_in_changes_between_members_as_percent_of_their_mean_size": 6.3}, "RPBE against r²SCAN+rVV10": {"on_each_member's_sign": {"agree": 4, "disagree": 0}, "on_each_pair's_order": {"agree": 6, "disagree": 0}, "mean_difference": 0.535, "mean_absolute_difference_as_percent_of_the_mean_size": 47.1, "mean_absolute_difference_in_changes_between_members_as_percent_of_their_mean_size": 10.4}}}, {"quantity": "the reaction energy, in eV", "methods_and_checks": ["Plane-wave PAW DFT on slabs in VASP 6.6.1, with no zero-point terms. A learned potential proposed the structures, r²SCAN+rVV10 converged them, and any other method is a single point on those. This sort of step hasn't been checked against measurements. Where 17 saddles from the same search were set against experiments, mostly for small molecules on silicon and metals, r²SCAN+rVV10's energy from the gas was off by 0.38 eV on average (70% of their mean size), and too low in 16. These checks, and any counts of repeated searches, are from calculations in our DFT code, another code. The quickest 26 of 28 steps that were searched afresh in both codes had the same sort of outcome, though in one a search found only a part of the path. Their r²SCAN+rVV10 barriers and other energies differed by a mean 0.018 eV (under 2%), and by at most 0.05 eV but for two reaction energies (0.13 and 0.28 eV), whose searches probably found different products. The other 2 weren't compared. RPBE has no dispersion term, so can put a state that dispersion binds, as it does a large adsorbed molecule, far too high. The methods' agreement is therefore also counted without it."], "members": [{"member": "bare GaAs(110); Ga and AsH", "note": "Its path ends as F (on 1 Ga) + *AsH–H. It's to the lowest product found, which is at another bond or site than the path. The path's own is -0.07 eV in r²SCAN+rVV10. The lowest product also has Ga40–F61 formed, and Ga40–As55 parted, which its energy includes. ", "r²SCAN+rVV10": -0.6, "HSE06-D3(BJ)": -0.2, "rev-vdW-DF2": -0.37, "RPBE": 0.18}, {"member": "bare InAs(110); In and AsH", "note": "Its own record lists a doubt. Its path starts after some of the surface's atoms have changed their bonds, whose barrier wasn't calculated. Its path ends as F (on 1 In) + *AsH–H. It's to the lowest product found, which is at another bond or site than the path. The path's own is -0.06 eV in r²SCAN+rVV10. The lowest product also has In40–F61 formed, and In40–As55 parted, which its energy includes. ", "r²SCAN+rVV10": -1.19, "HSE06-D3(BJ)": -0.75, "rev-vdW-DF2": -0.91, "RPBE": -0.44}, {"member": "bare In₀.₅Ga₀.₅As(110); Ga and AsH", "note": "Its own record lists a doubt. Its path ends as F (on 1 Ga) + *AsH–H. It's to the lowest product found, which is at another bond or site than the path. The path's own is -0.07 eV in r²SCAN+rVV10. The lowest product also has Ga44–F61 formed, and Ga44–As49 parted, which its energy includes. ", "r²SCAN+rVV10": -0.91, "HSE06-D3(BJ)": -0.5, "rev-vdW-DF2": -0.66, "RPBE": -0.16}, {"member": "bare In₀.₅Ga₀.₅As(110); In and AsH", "note": "Its own record lists a doubt. Its path starts after some of the surface's atoms have changed their bonds, whose barrier wasn't calculated. Its path ends as F (on 1 In) + *AsH–H. It's to the lowest product found, which is at another bond or site than the path. The path's own is -0.17 eV in r²SCAN+rVV10. The lowest product also has In42–F61 formed, and In42–As58 parted, which its energy includes. ", "r²SCAN+rVV10": -1.09, "HSE06-D3(BJ)": -0.68, "rev-vdW-DF2": -0.82, "RPBE": -0.31}], "agreement": {"margin": 0.03, "all methods but RPBE": {"on_each_member's_sign": {"agree": 4, "disagree": 0}, "on_each_pair's_order": {"agree": 6, "disagree": 0}}, "all methods": {"on_each_member's_sign": {"agree": 3, "disagree": 1}, "on_each_pair's_order": {"agree": 6, "disagree": 0}}, "HSE06-D3(BJ) against r²SCAN+rVV10": {"on_each_member's_sign": {"agree": 4, "disagree": 0}, "on_each_pair's_order": {"agree": 6, "disagree": 0}, "mean_difference": 0.415, "mean_absolute_difference_as_percent_of_the_mean_size": 43.8, "mean_absolute_difference_in_changes_between_members_as_percent_of_their_mean_size": 6.2}, "rev-vdW-DF2 against r²SCAN+rVV10": {"on_each_member's_sign": {"agree": 4, "disagree": 0}, "on_each_pair's_order": {"agree": 6, "disagree": 0}, "mean_difference": 0.258, "mean_absolute_difference_as_percent_of_the_mean_size": 27.2, "mean_absolute_difference_in_changes_between_members_as_percent_of_their_mean_size": 8.7}, "RPBE against r²SCAN+rVV10": {"on_each_member's_sign": {"agree": 3, "disagree": 1}, "on_each_pair's_order": {"agree": 6, "disagree": 0}, "mean_difference": 0.765, "mean_absolute_difference_as_percent_of_the_mean_size": 80.7, "mean_absolute_difference_in_changes_between_members_as_percent_of_their_mean_size": 6.2}}}]}